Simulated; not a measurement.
{"formula": "MgV2O4", "space_group": "P1", "property": "relaxed structure and formation energy", "method": {"name": "r²SCAN+U (U = 1 eV on V)", "program": "dft", "known_error": "On oxides and halides with a U in our tests, it missed measured formation enthalpies by 0.03 eV per atom and volumes by 1% on average. Its competing phases and elements may have used any of our builds. Put on one zero, their energies agreed within 0.13 meV per atom in nine of ten, but about one magnetic run in fifty ended in another state."}, "notes": ["A learned potential took the relaxation's first steps, and DFT finished it. No distortion of lower symmetry was looked for, except any that an order of spins or orbitals brings, so the crystal may be unstable against one.", "The hull is built from a list of measured and predicted phases of these elements, in the same method. Most of those were relaxed by a learned potential and then loosely by DFT, which in a few left the potential's cell as it was.", "The energies of the metals with a U, and of O₂, F₂ and Cl₂, each have a shift that is fitted to measured formation enthalpies.", "A label such as Mg1 counts that element's sites, in the structure's order.", "The formation energy is relative to hcp Mg, V's fitted energy and O₂'s fitted energy.", "In our tests on oxides, the gap in r²SCAN with a U missed measured ones by 0.5 eV on average, and was about as often too wide as too narrow.", "r²SCAN+U can choose the wrong magnetic order, or give one to a crystal that really has none.", "With a U, an order of the d orbitals can distort a crystal far more than it really does."], "caution": "Some of these results are doubtful; see the notes after them.", "structure": {"cell": {"a": 5.944, "b": 5.946, "c": 14.63, "alpha": 89.55, "beta": 89.56, "gamma": 60.28}, "sites": [["Mg", "1a", 0, 0, 0], ["Mg", "1a", 0.0012, 0.0063, 0.6271], ["Mg", "1a", 0.0022, 0.9996, 0.25], ["Mg", "1a", 0.3377, 0.3341, 0.3323], ["Mg", "1a", 0.6683, 0.6708, 0.6695], ["Mg", "1a", 0.6695, 0.6677, 0.9153], ["V", "1a", 0.1686, 0.1679, 0.7919], ["V", "1a", 0.1692, 0.6736, 0.7913], ["V", "1a", 0.3336, 0.3329, 0.9579], ["V", "1a", 0.3336, 0.3379, 0.5822], ["V", "1a", 0.3383, 0.8349, 0.4579], ["V", "1a", 0.4968, 0.0023, 0.1238], ["V", "1a", 0.4992, 0.5025, 0.1247], ["V", "1a", 0.6725, 0.6644, 0.2899], ["V", "1a", 0.6733, 0.1699, 0.7909], ["V", "1a", 0.8347, 0.8354, 0.4577], ["V", "1a", 0.8355, 0.3389, 0.4571], ["V", "1a", 0.9993, 0.5006, 0.1246], ["O", "1a", 0.0079, 0.0077, 0.8671], ["O", "1a", 0.0097, 0.996, 0.3847], ["O", "1a", 0.0331, 0.4877, 0.8714], ["O", "1a", 0.1538, 0.1692, 0.5364], ["O", "1a", 0.162, 0.69, 0.5376], ["O", "1a", 0.1744, 0.639, 0.0432], ["O", "1a", 0.1821, 0.1725, 0.0472], ["O", "1a", 0.3098, 0.8512, 0.7149], ["O", "1a", 0.3263, 0.3446, 0.1983], ["O", "1a", 0.3323, 0.3335, 0.7121], ["O", "1a", 0.3588, 0.8193, 0.2023], ["O", "1a", 0.4894, 0.4902, 0.8688], ["O", "1a", 0.4972, 0.0308, 0.8739], ["O", "1a", 0.5146, 0.972, 0.3763], ["O", "1a", 0.525, 0.5074, 0.3769], ["O", "1a", 0.6378, 0.1837, 0.0458], ["O", "1a", 0.6623, 0.6758, 0.5326], ["O", "1a", 0.6735, 0.6579, 0.0507], ["O", "1a", 0.685, 0.1591, 0.5352], ["O", "1a", 0.8108, 0.8316, 0.2052], ["O", "1a", 0.8252, 0.3613, 0.2073], ["O", "1a", 0.8418, 0.3139, 0.7131], ["O", "1a", 0.8479, 0.8474, 0.7165], ["O", "1a", 0.981, 0.5175, 0.3805]], "relaxed_in": "r²SCAN+U (U = 1 eV on V)", "before_relaxation": {"source": "a calculated one from the Materials Project", "space_group": "P3m1", "cell": {"a": 6.06, "c": 14.84}, "sites": [["Mg", "1a", 0, 0, 0], ["Mg", "1a", 0, 0, 0.2493], ["Mg", "1a", 0, 0, 0.6215], ["Mg", "1b", "1/3", "2/3", 0.3347], ["Mg", "1b", "1/3", "2/3", 0.5778], ["Mg", "1c", "2/3", "1/3", 0.9165], ["V", "1b", "1/3", "2/3", 0.9589], ["V", "1c", "2/3", "1/3", 0.292], ["V", "1c", "2/3", "1/3", 0.6666], ["V", "3d", 0.1676, 0.8324, 0.7909], ["V", "3d", 0.5006, 0.4994, 0.1253], ["V", "3d", 0.8352, 0.1648, 0.4578], ["O", "1a", 0, 0, 0.3828], ["O", "1a", 0, 0, 0.8631], ["O", "1b", "1/3", "2/3", 0.1981], ["O", "1b", "1/3", "2/3", 0.7174], ["O", "1c", "2/3", "1/3", 0.0518], ["O", "1c", "2/3", "1/3", 0.5359], ["O", "3d", 0.1542, 0.8458, 0.5334], ["O", "3d", 0.18, 0.82, 0.044], ["O", "3d", 0.4858, 0.5142, 0.8712], ["O", "3d", 0.514, 0.486, 0.378], ["O", "3d", 0.8191, 0.1809, 0.2048], ["O", "3d", 0.8426, 0.1574, 0.712]]}}, "values": {"formation_energy_eV_per_atom": -2.685, "energy_above_hull_meV_per_atom": 15, "band_gap_eV": 0.97, "gap_is_direct": true, "least_direct_gap_eV": 0.97, "density_g_per_cm3": 4.22, "volume_Å3_per_atom": 10.69, "magnetic_order": "ferrimagnetic", "kind_of_order_is_decided_in_this_method": false, "net_moment_μB_per_formula_unit": 1.33, "dimensions_of_bonding": 3, "is_polar": true, "nearest_neighbours_Å": {"V–O": 1.9, "Mg–O": 1.94}, "neighbours": {"Mg1, Mg3, Mg4, Mg5 and Mg6": "4 O at 1.94 to 2.00 Å [MgO₄ tetrahedron]", "Mg2": "6 O at 2.03 to 2.12 Å [MgO₆ octahedron, angles 84 to 96°]", "V1, V2, V3, V5, V6, V7, V8, V9, V10, V11 and V12": "6 O at 1.96 to 2.11 Å [VO₆ octahedron, angles 84 to 97°]", "V4": "4 O at 1.90 to 1.94 Å [VO₄ tetrahedron]", "O1, O2, O3, O6, O7, O9, O11, O12, O13, O14, O15, O16, O17, O18, O20, O21 and O24": "1 Mg at 1.94 to 2.00 Å and 3 V at 1.98 to 2.09 Å", "O4, O5 and O19": "3 V at 1.92 to 2.08 Å and 1 Mg at 2.09 to 2.12 Å", "O8, O22 and O23": "2 Mg at 1.95 to 2.06 Å and 2 V at 1.96 to 2.05 Å", "O10": "4 V (1 at 1.90, 1 at 2.05 and 2 at 2.11 Å)"}, "shortest_distances_of_other_pairs_Å": {"Mg–V": 2.93, "V–V": 2.94, "Mg–Mg": 3.49}, "lowest_mixture_of_other_formulas": [{"formula": "V2O3", "space_group": "C2/c", "share_of_atoms": 0.714, "formation_energy_eV_per_atom": -2.517, "structure_is_from": "the Materials Project"}, {"formula": "MgO", "space_group": "Fm-3m", "share_of_atoms": 0.286, "formation_energy_eV_per_atom": -3.047, "structure_is_from": "the Materials Project"}], "energy_above_that_mixture_meV_per_atom": -17}, "measured": ["Measured on MgV2O4 (magnesiocoulsonite, spinel, Fd-3m): density 4.31 g/cm³ (natural mineral).", "Measured on MgV2O4 (spinel, Fd-3m): density 4.246 g/cm³ (X-ray density).", "Measured on MgV2O4 (Fd-3m): volume 10.66 Å³/atom (diffraction)."], "notes_on_the_results": {"notes": ["The crystal's relaxation began in space group P3m1 with 42 atoms in the primitive cell, and didn't keep that symmetry.", "Through their 4 O, Mg1, Mg3, Mg4 and Mg6 each share corners with 12 V. Through its 6 O, Mg2 shares edges with 6 V, and corners with 3 Mg (Mg–O–Mg 120 to 123°) and 3 V. Through its 4 O, Mg5 shares corners with 3 Mg (Mg–O–Mg 120 to 123°) and 9 V. Through its 4 to 6 O, each V shares edges with 0 to 1 Mg and 0 to 6 V, and corners with 3 to 6 Mg and 0 to 9 V (V–O–V 122 to 125°).", "The crystal lies 15 meV per atom above another structure of this formula, one from the Materials Project in space group I4_1/a. That structure has a formation energy of −2.700 eV per atom and 10.7 Å³ per atom, and is listed with 14 atoms in its primitive cell. On its own mesh of k-points, that structure's gap is 1.4 eV in r²SCAN+U (a full calculation may find another magnetic order, and a gap that differs by about 1 eV).", "The magnetic order is undecided, since the lowest states are too close to rank with confidence.", "Occupations of the d shells' natural orbitals, out of 1 for each spin, with U = 1 eV on V: V8, majority 0.99, 0.95, 0.27, 0.23, 0.16 and minority 0.23, 0.21, 0.11, 0.08 × 2; V3, majority 0.99, 0.95, 0.27, 0.24, 0.16 and minority 0.23, 0.21, 0.10, 0.08, 0.07; V4, majority 0.98 × 2, 0.23, 0.21 × 2 and minority 0.17 × 2, 0.16, 0.08 × 2; V5, majority 0.98, 0.97, 0.28, 0.23, 0.16 and minority 0.23, 0.20, 0.10, 0.08, 0.07. Other sites are left out.", "The electrons with a U may settle in several states, and this is the lowest that a search found in this cell. The orbitals with a U have less symmetry than the starting structure, and the atoms were free to follow.", "The band gap is direct, at the zone-boundary point k = (0.5, 0, 0.5). Both edges of the gap belong to the majority spin. The conduction bands are as low at the zone-boundary point k = (0.5, 0, 0), to within 0.01 eV. Here k is in the reciprocal axes of the conventional cell."]}, "run_times": {"relaxation_and_ground_state": ["The learned potential PET-OMat, first guess at the structure, which DFT may not use (42 atoms): 13 s on 4 vCPUs (AMD EPYC).", "r²SCAN+U single point, 3 runs (42 atoms, 36 k-points, spin-polarised): 70 s to 1.8 min each on 16 vCPUs (AMD EPYC), summing to 4.4 min.", "r²SCAN+U search for the lowest filling of the orbitals, 2 runs (42 atoms, 9 k-points, spin-polarised, light settings): 53 to 61 min each on 4 vCPUs (AMD EPYC).", "r²SCAN+U search for the lowest filling of the orbitals, 2 runs (42 atoms, 9 k-points, spin-polarised, light settings): 3.2 to 7.7 min each on 16 vCPUs (AMD EPYC).", "r²SCAN+U single point, 151 runs: from 22 s (42 atoms, 16 k-points, spin-polarised, light settings) to 8.6 min (84 atoms, 48 k-points, spin-polarised) on 16 vCPUs (AMD EPYC), summing to 4.9 h.", "r²SCAN+U relaxation, 18 runs (spin-polarised): from 2.5 min (42 atoms, 96 k-points, 2 steps) to 28 min (84 atoms, 30 k-points, 14 steps) on 16 vCPUs (AMD EPYC), summing to 2.7 h.", "r²SCAN+U single point with band energies, 2 runs (42 atoms, 128 k-points, spin-polarised): 3.5 min (bands at 60 k-points) and 7.4 min (bands at 184 k-points) on 16 vCPUs (AMD EPYC).", "Together these used 135 vCPU-hours."]}}